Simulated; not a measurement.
{"guest": "Si", "face": "Al(111)", "about": "Si on the face and between the atoms under it. That bears on whether it gathers at the face of a growing film of Al, or is buried in it.", "coverage": "1 Si atom in the cell, or 2.0 on each nm²", "method": "Plane-wave PAW DFT in VASP 6.6.1, with its usual datasets at 450 eV. rev-vdW-DF2 made the structures, from the proposals of the learned potential PET-MAD. RPBE, BEEF-vdW and r²SCAN+rVV10 are single points on those, with all lengths scaled to each one's own lattice. The face is an ideal one, in a small cell with no other defect, and energies are electronic unless they say otherwise. The slab is Al42, 11.7 Å thick with its lowest 14 atoms held, in a cell of 0.49 nm² by 25.2 Å. Its k-mesh is 3×3 for structures and 7×7 for energies, which are extrapolated from a Gaussian smearing of 0.2 eV, and have a dipole correction. The slab's runs have no spin, and each state was tested for a magnet from one start in rev-vdW-DF2. Against rev-vdW-DF2's, lengths are +0.6% in RPBE, -0.4% in BEEF-vdW, -1.3% in r²SCAN+rVV10. A depth is measured from the surface that a ball of radius 4 Å traces as it rolls over the film's nuclei. An atom is on the face where that is negative, shallow down to 2.15 Å, and deep from there to 4.3 Å.", "search": "PET-MAD relaxed 50 starts of the atom, on the face and under it, and found 4 minima that leave the other atoms on their sites. DFT relaxed the lowest few of each zone, and also started in up to three shallow holes where PET-MAD has no minimum. A zone's state is the lowest that ended there. Any structure in which whole planes of the film had slid was set aside, even if lower, since these values are for the unfaulted film.", "known_errors": ["Our check against measurements, mostly quoted ones, had only lone atoms in pure metals, with no halogen and only two on a lattice site. It added the interstitials' zero-point energies. For the deepest H's energy against the enthalpy of solution in the bulk, in 14 cases (H), rev-vdW-DF2 was off by a mean 0.11 eV (24% of their mean size), and by 21% in the changes between them, which met our mark. The first figure is 42% in RPBE, 52% in BEEF-vdW and 23% in r²SCAN+rVV10. For the face's state against the deepest, beside the enthalpy of segregation, in 15 cases (C, S, Si and H), rev-vdW-DF2 was off by a mean 0.29 eV (23% of their mean size), and by 56% in the changes between them, which missed our mark. The first figure is 25% in RPBE, 25% in BEEF-vdW and 30% in r²SCAN+rVV10. Those on a lattice site were off by 0.70 eV (50%) and 0.75 eV (79%), against measurements that we had marked beforehand as weak.", "In random samples, the differences between a case's states and tops moved by a mean 0.01 eV (1% of their mean size) and at most 0.10 eV, in 174 cases, with two more k-points each way in rev-vdW-DF2. Lone atoms' formation energies then moved by a mean 0.01 eV (1% of their mean size) and at most 0.14 eV, in 171 cases. The Bader charges' grid wasn't tested.", "Our DFT code, a second code with its own datasets, differed on the energies between states and tops by a mean 0.02 eV (1% of their mean size) and at most 0.14 eV, in 122 cases, and in r²SCAN+rVV10 by a mean 0.02 eV (1% of their mean size) and at most 0.15 eV, in 122 cases. It didn't repeat the formation energies.", "On lattice sites, a larger slab moved those differences in rev-vdW-DF2 by a mean 0.11 eV (13% of their mean size) and at most 0.53 eV, in 18 cases, and the formation energies by a mean 0.09 eV (5% of their mean size) and at most 0.59 eV, in 20 cases.", "Between the atoms, a larger slab moved those differences in rev-vdW-DF2 by a mean 0.08 eV (4% of their mean size) and at most 0.37 eV, in 9 cases, and the formation energies by a mean 0.05 eV (4% of their mean size) and at most 0.20 eV, in 9 cases.", "With three times the starts, on the same potential, 1 of 119 states and 1 of 15 tops were new or over 0.05 eV lower."], "states": {"on the face": {"formation_energy_eV": {"from": "solid Si", "rev-vdW-DF2": 0.62, "RPBE": 0.56, "BEEF-vdW": 0.59, "r²SCAN+rVV10": 0.74, "range": "0.18 eV, 29% of their mean size", "signs": "agree"}, "in_rev-vdW-DF2": {"depth_Å": -2.16, "height_over_the_clean_face's_outermost_atoms_Å": 1.77, "nearest_neighbours_Å": {"Al": [2.49, 2.49, 2.49]}, "bader_charge_e": -1.24, "largest_move_of_a_film_atom_Å": 0.11, "strain_energy_of_the_film_without_its_guests_on_the_structures_mesh_eV": 0.09, "wavenumbers_cm-1": "173 178 275", "it_and_its_neighbours_Å": "Si 0.00 0.00 1.77; Al -1.72 0.33 0.00; Al 0.58 -1.65 -0.01; Al 1.14 1.33 0.00"}}, "shallow": "No minimum was found that leaves the other atoms on their sites. DFT's starts there ended 3 with one of the film's atoms moved by over 1.5 Å. The lowest structure at that depth, with one of the film's atoms moved by over 1.5 Å, lies +0.21 eV from the state on the face, in rev-vdW-DF2 on the structures' mesh.", "deep": "No minimum was found that leaves the other atoms on their sites. DFT's starts there ended 1 with one of the film's atoms moved by over 1.5 Å. The lowest structure at that depth, with one of the film's atoms moved by over 1.5 Å, lies +0.37 eV from the state on the face, in rev-vdW-DF2 on the structures' mesh."}, "run_times": ["rev-vdW-DF2 single points on a crystal at several volumes in VASP, 2 runs (1 to 2 atoms): 364 to 395 s each on 16 vCPUs (AMD EPYC).", "RPBE single points on a crystal at several volumes in VASP, 2 runs (1 to 2 atoms): 19 to 23 s each on 16 vCPUs (AMD EPYC).", "BEEF-vdW single points on a crystal at several volumes in VASP, 2 runs (1 to 2 atoms): 347 to 395 s each on 16 vCPUs (AMD EPYC).", "r²SCAN+rVV10 single points on a crystal at several volumes in VASP, 2 runs (1 to 2 atoms): 100 to 367 s each on 16 vCPUs (AMD EPYC).", "a search with the learned potential PET-MAD, 3 runs (42 to 43 atoms): 17 to 141 s each on 16 vCPUs (AMD EPYC, Intel Xeon).", "rev-vdW-DF2 relaxation of a slab in VASP, with the learned potential PET-MAD choosing the steps, 9 runs (42 to 43 atoms): 181 to 525 s each on 16 vCPUs (AMD EPYC, Intel Xeon).", "rev-vdW-DF2 single point on a slab in VASP, with Bader's charges by critic2, 3 runs (42 to 43 atoms): 403 to 492 s each on 16 vCPUs (AMD EPYC, Intel Xeon).", "RPBE, BEEF-vdW and r²SCAN+rVV10 single points on a slab in VASP, 2 runs (42 to 43 atoms): 1,180 to 1,988 s each on 16 vCPUs (AMD EPYC).", "rev-vdW-DF2 test for spin in VASP (42 atoms): 405 s on 16 vCPUs (AMD EPYC).", "rev-vdW-DF2 test for spin, force constants of a guest, and single point without it in VASP (43 atoms): 635 s on 16 vCPUs (Intel Xeon)."]}